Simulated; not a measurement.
{"formula": "ScHfPt2", "space_group": "Cmcm", "property": "relaxed structure and formation energy", "method": {"name": "r²SCAN", "program": "our DFT code", "known_error": "On alloys and other crystals with few anions or none in our tests, it missed measured formation enthalpies by 0.05 eV per atom and volumes by 1.5% on average. Its competing phases and elements may have used any of our builds. Put on one zero, their energies agreed within 0.13 meV per atom in nine of ten, but about one magnetic run in fifty ended in another state."}, "notes": ["The values with spin–orbit coupling rest on a further run, with no atom moved. All the others leave it out. In our tests on six compounds, our DFT code and VASP differed by 0.01 eV per atom on average in the coupling's effect on the formation energy.", "The hull is built from a list of measured and predicted phases of these elements, in the same method. Most of those were relaxed by a learned potential and then loosely by DFT, which in a few left the potential's cell as it was.", "In our tests the cohesive energies of 22 transition metals missed by 0.4 eV per atom on average, and a compound carries its elements' errors in proportion.", "The states at the Fermi level are averaged over about 0.1 eV.", "A label such as Pt1 counts that element's sites, in the structure's order.", "The formation energy is relative to hcp Sc (ferromagnetic in r²SCAN, unlike the real metal; the moments lower that metal by about 40 meV per Sc atom), hcp Hf and fcc Pt.", "Our list of phases has no other structure of this formula, so none was compared."], "values": {"formation_energy_eV_per_atom": -1.238, "energy_above_hull_meV_per_atom": 33, "cohesive_energy_eV_per_atom": 6.68, "band_gap_eV": 0.0, "states_at_fermi_level_per_eV_per_atom": 0.5, "unenhanced_sommerfeld_coefficient_mJ_per_K2_per_mol_of_atoms": 1.17, "density_g_per_cm3": 14.04, "volume_Å3_per_atom": 18.15, "magnetic_order": "none", "formation_energy_with_spin_orbit_eV_per_atom": -1.225, "band_gap_with_spin_orbit_eV": 0.0, "states_at_fermi_level_with_spin_orbit_per_eV_per_atom": 0.48, "dimensions_of_bonding": 3, "is_polar": false, "nearest_neighbours_Å": {"Hf–Pt": 2.68, "Sc–Pt": 2.75}, "neighbours": {"Sc": "8 Pt (2 at 2.75, 4 at 2.77 and 2 at 2.88 Å), 4 Sc (2 at 3.11 and 2 at 3.51 Å) and 2 Hf at 3.36 Å", "Hf": "7 Pt (1 at 2.68, 4 at 2.81 and 2 at 3.09 Å), 2 Sc at 3.36 Å and 6 Hf (2 at 3.51 and 4 at 3.55 Å)", "Pt1": "6 Sc (4 at 2.77 and 2 at 2.88 Å), 4 Pt (2 at 2.99 and 2 at 3.16 Å) and 2 Hf at 3.09 Å", "Pt2": "5 Hf (1 at 2.68 and 4 at 2.81 Å), 2 Sc at 2.75 Å and 2 Pt at 2.99 Å"}, "lowest_mixture_of_other_formulas": [{"formula": "HfPt", "space_group": "Cmcm", "share_of_atoms": 0.5, "formation_energy_eV_per_atom": -1.221, "structure_is_from": "the Materials Project"}, {"formula": "ScPt", "space_group": "Cmcm", "share_of_atoms": 0.5, "formation_energy_eV_per_atom": -1.32, "structure_is_from": "OQMD"}], "energy_above_that_mixture_meV_per_atom": 33}, "structure": {"cell": {"a": 3.508, "b": 19.263, "c": 4.297}, "sites": [["Sc", "4c", 0, 0.0585, 0.25], ["Hf", "4c", 0, 0.8074, 0.25], ["Pt", "4c", 0, 0.4397, 0.25], ["Pt", "4c", 0, 0.6683, 0.25]], "relaxed_in": "r²SCAN", "before_relaxation": {"source": "a calculated one from the Alexandria database", "space_group": "Cmcm", "cell": {"a": 3.328, "b": 19.857, "c": 4.471}, "sites": [["Sc", "4c", 0, 0.0563, 0.25], ["Hf", "4c", 0, 0.8071, 0.25], ["Pt", "4c", 0, 0.428, 0.25], ["Pt", "4c", 0, 0.671, 0.25]]}}, "notes_on_the_results": {"notes": ["DFT reaches this structure both by itself and after a learned potential has taken the relaxation's first steps. No distortion of lower symmetry was looked for, except any that an order of spins or orbitals brings, so the crystal may be unstable against one.", "The ScPt in the mixture lies 15 meV per atom below a measured form, which is in space group Pm-3m (COD 1523662).", "No lower state came from starting with parallel or opposed spins."]}, "run_times": {"relaxation_and_ground_state": ["The learned potential PET-MAD, first guess at the structure, which DFT may not use (8 atoms): 16 s on 4 vCPUs (AMD EPYC).", "Our DFT code, r²SCAN single point, 9 runs (8 atoms): from 9 s (280 k-points, light settings) to 26 s (280 k-points, spin-polarised, light settings) on 4 vCPUs (AMD EPYC), summing to 2.4 min.", "Our DFT code, r²SCAN single point, 4 runs (16 atoms, spin-polarised, light settings): from 16 s to 20 s (both of those: 120 k-points) on 16 vCPUs (AMD EPYC), summing to 70 s.", "Our DFT code, r²SCAN relaxation, 2 runs (8 atoms): 14 s (640 k-points, 4 steps) and 15 s (336 k-points, 6 steps) on 16 vCPUs (AMD EPYC).", "Our DFT code, r²SCAN relaxation (8 atoms, 120 k-points, 7 steps): 28 s on 4 vCPUs (AMD EPYC).", "Our DFT code, r²SCAN single point with band energies (8 atoms, 384 k-points, bands at 281 k-points): 11 s on 16 vCPUs (AMD EPYC).", "Our DFT code, r²SCAN single point with density of states (8 atoms, 189 k-points, 1,512-point k-mesh for the density of states): 7 s on 16 vCPUs (AMD EPYC).", "Our DFT code, r²SCAN+SOC single point with density of states (8 atoms, 189 k-points, 1,512-point k-mesh for the density of states): 38 s on 16 vCPUs (AMD EPYC).", "Together these used 54 vCPU-minutes."]}}